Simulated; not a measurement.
{"formula": "Sr2PtAu2", "space_group": "C2/m", "property": "Bader charges", "method": {"name": "r²SCAN, with Bader's analysis of the density", "program": "our DFT code", "known_error": "In our tests on over 100 crystals, our DFT code's and VASP's mean charges of an element differed by 0.01 e in the median, and by about 0.3 e at most, in perchlorates, where our DFT code's match a calculation with all the electrons."}, "notes": ["Sites are numbered by element in the order of the structure's list, and are given only where an element's atoms differ by 0.05 e or more.", "A Bader charge is not an oxidation state: in a salt it's usually smaller, and in an alloy it also counts how the atoms share the space.", "Our own script averages the atoms' charges, and gives any maximum of the density on a bond between two like atoms of a non-metal or metalloid to those atoms.", "Electrons between the atoms, as in an electride, count as an atom's unless the density has a maximum there.", "The values leave out spin–orbit coupling."], "structure": {"cell": {"a": 11.382, "b": 4.424, "c": 11.99, "beta": 118}, "sites": [["Sr", "4i", 0.053, 0, 0.3615], ["Sr", "4i", 0.1977, 0, 0.1133], ["Pt", "4i", 0.2738, 0, 0.6894], ["Au", "4i", 0.3695, 0, 0.4161], ["Au", "4i", 0.4785, 0, 0.112]], "relaxed_in": "r²SCAN", "starting_structure": "a calculated one from the Alexandria database"}, "values": {"mean_charges_e": {"Sr": 1.43, "Pt": -1.03, "Au": -0.91}, "charges_of_unlike_sites_e": {"Sr1": 1.46, "Sr2": 1.4, "Au1": -0.71, "Au2": -1.11}, "mean_basin_volumes_Å3": {"Sr": 19.7, "Pt": 29.6, "Au": 32.2}}, "ground_state": {"method": "r²SCAN", "program": "our DFT code", "energy_above_hull_meV_per_atom": 44, "magnetic_order": "none"}, "run_times": {"this_property": ["Our DFT code, r²SCAN single point with Bader charges (10 atoms, 400 k-points): 16 s on 16 vCPUs (AMD EPYC)."]}}